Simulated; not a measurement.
{"material": "monolayer MoS₂ on Sn(100)", "family": "contacts to monolayer semiconductors", "design": {"channel": "MoS2", "contact": "Sn", "face": null}, "system": "monolayer MoS₂ on Sn(100)", "channel": "MoS₂", "contact": "Sn", "contact_structure": "white tin", "contact_face": "(100)", "method": "One unstrained sheet on a slab of the contact, relaxed in r²SCAN+rVV10 by our DFT code, with 0.1 eV of Gaussian smearing, from a structure that the learned potential PET-MAD had chosen and relaxed. The free sheet's HSE06 band edges, with spin–orbit shifts from r²SCAN in VASP, are placed by the electrostatic potential at the sheet's innermost atoms. The values are the cells' weighted mean.", "check_against_measurements": {"summary": "Against published spectra of 18 monolayers on clean conductors (such as those of Bruix et al.), hole barriers were 0.20 eV off (root mean square, and 0.64 at worst), and the change from one channel to another 0.13 eV off, while three monolayer transistors' electron barriers (Xing et al. and Liu et al.) were 0.16 to 0.63 eV under the calculated ones. The change from one contact to another is much less sure: in those spectra it was 0.23 eV off, no better than predicting no change (0.20), and in devices, mostly of thicker flakes that were calculated as one sheet, it was 0.34 eV off against 0.42, a gain that rests on one laboratory's series, with only 5 of 14 large calculated changes measured at half their size or more. One more measured contact gave no result, as its relaxation didn't settle. A later comparison, with one spectrum each of MoSSe, WSSe, PtTe₂, phosphorene, arsenene and PbI₂ (such as that of Sakano et al.), was worse: their hole barriers were 0.38 eV off (0.73 for phosphorene), and a change of channel 0.41 eV, against 0.73 for predicting none. Beyond those, only the dichalcogenides of Mo and W, PtSe₂, InSe and GaSe were compared. The other properties, the metallic compounds and most of the other contacts weren't.", "properties": {"electron barrier": {"bar": "missed, with an error of 0.23 eV in a change of contact in spectra, against 0.20 for predicting no change, though it met the bar in devices and, over all the spectra, for a change of channel", "least_change_taken_as_resolved": "0.45 eV"}, "hole barrier": {"bar": "missed, with an error of 0.23 eV in a change of contact in spectra, against 0.20 for predicting no change, though it met the bar in devices and, over all the spectra, for a change of channel", "least_change_taken_as_resolved": "0.45 eV"}}, "failed": {"a barrier's change between two contacts, against spectra": "an error in a change of 0.23 eV, against a bar of 0.40 and 0.20 for predicting no change, though it beat that against devices"}}, "limits": "This is an ideal, clean and static contact to an undoped sheet, unlike a metal that is evaporated straight onto one. The free sheet's edges are moved rigidly, which leaves out the contact's screening of the gap and the mixing of their states. Barriers read from transistors can be far lower. Only pure Fe, Co and Ni have spin, and no charge density wave is looked for. The sheet can shift one thin slab's work function by up to about 0.3 eV.", "definitions": "The electron barrier is the sheet's conduction edge less the Fermi level, and the hole barrier the Fermi level less its valence edge. The spacing is between the two facing planes of atoms. The work of separation parts the two without letting either relax.", "free_sheet": {"structure": "2H", "lattice_A": [3.172, 3.172], "ionisation_energy_eV": 6.305, "electron_affinity_eV": 4.228}, "values": {"electron_barrier_eV": 0.43, "hole_barrier_eV": 1.648, "work_function_of_slab_underside_eV": 4.237, "vacuum_level_change_on_adding_sheet_eV": 0.432, "rigid_work_of_separation_J_per_m2": 0.405, "spacing_between_outer_planes_A": 3.291}, "cells": [{"contact_thickness": "4 planes", "contact_strains": [0.0428, -0.0228], "area_A2": 113.3, "weight": 0.5, "values": {"electron_barrier_eV": 0.439, "hole_barrier_eV": 1.639, "work_function_of_slab_underside_eV": 4.221, "vacuum_level_change_on_adding_sheet_eV": 0.456, "rigid_work_of_separation_J_per_m2": 0.419, "spacing_between_outer_planes_A": 3.277}, "largest_force_eV_per_A": 0.036, "structure_from_learned_potential": {"cell_A": [[-3.172, 10.989, 0.0], [-7.931, -8.242, 0.0], [0.0, 0.0, 29.13]], "symbols": ["Mo", "S", "S", "Mo", "S", "S", "Mo", "S", "S", "Mo", "S", "S", "Mo", "S", "S", "Mo", "S", "S", "Mo", "S", "S", "Mo", "S", "S", "Mo", "S", "S", "Mo", "S", "S", "Mo", "S", "S", "Mo", "S", "S", "Mo", "S", "S", "Sn", "Sn", "Sn", "Sn", "Sn", "Sn", "Sn", "Sn", "Sn", "Sn", "Sn", "Sn", "Sn", "Sn", "Sn", "Sn", "Sn", "Sn", "Sn", "Sn", "Sn", "Sn", "Sn", "Sn", "Sn", "Sn", "Sn", "Sn", "Sn", "Sn", "Sn", "Sn", "Sn", "Sn", "Sn", "Sn", "Sn", "Sn", "Sn", "Sn", "Sn", "Sn", "Sn", "Sn", "Sn", "Sn", "Sn", "Sn"], "positions_A": [[-10.763, -5.388, 20.57], [-10.767, -3.556, 22.128], [-10.758, -3.56, 19.015], [-12.35, -2.644, 20.563], [-12.353, -0.81, 22.122], [-12.346, -0.812, 19.01], [-13.935, 0.107, 20.56], [-13.938, 1.937, 22.122], [-13.931, 1.943, 19.01], [-9.178, -2.641, 20.571], [-9.18, -0.808, 22.129], [-9.175, -0.81, 19.018], [-10.763, 0.105, 20.568], [-10.766, 1.938, 22.129], [-10.759, 1.939, 19.019], [-12.349, 2.855, 20.568], [-12.35, 4.685, 22.13], [-12.346, 4.686, 19.018], [-7.593, 0.109, 20.57], [-7.59, 1.94, 22.13], [-7.594, 1.942, 19.019], [-9.177, 2.855, 20.572], [-9.176, 4.689, 22.129], [-9.18, 4.686, 19.018], [-10.765, 5.603, 20.571], [-10.763, 7.436, 22.129], [-10.767, 7.435, 19.019], [-4.418, 0.11, 20.562], [-4.42, 1.937, 22.126], [-4.416, 1.943, 19.012], [-6.005, 2.855, 20.566], [-6.006, 4.688, 22.124], [-6.006, 4.683, 19.01], [-7.591, 5.602, 20.565], [-7.591, 7.436, 22.121], [-7.594, 7.435, 19.011], [-9.179, 8.352, 20.564], [-9.176, 10.182, 22.125], [-9.182, 10.188, 19.013], [-0.086, 0.102, 15.686], [-4.017, -4.061, 15.663], [-2.461, 2.364, 15.676], [-6.439, -1.759, 15.667], [-4.813, 4.642, 15.673], [-8.805, 0.549, 15.662], [-8.417, 4.132, 15.68], [-4.456, 8.284, 15.666], [-7.636, -4.559, 15.682], [-3.692, -0.432, 15.67], [-2.076, 5.988, 15.68], [-6.048, 1.854, 15.684], [-7.136, -5.038, 12.767], [-3.171, -0.917, 12.767], [-9.516, -2.748, 12.767], [-5.55, 1.373, 12.767], [-3.964, 7.783, 12.767], [-7.93, 3.662, 12.767], [-4.559, -3.55, 12.767], [-0.594, 0.571, 12.767], [-6.939, -1.26, 12.767], [-2.973, 2.86, 12.767], [-9.318, 1.029, 12.767], [-5.352, 5.15, 12.767], [-6.342, -1.833, 9.874], [-2.377, 2.288, 9.874], [-8.721, 0.456, 9.874], [-4.756, 4.577, 9.874], [-11.101, 2.746, 9.874], [-7.135, 6.866, 9.874], [-3.765, -0.346, 9.874], [-7.73, -4.467, 9.874], [-6.144, 1.944, 9.874], [-2.179, 6.065, 9.874], [-8.524, 4.233, 9.874], [-4.558, 8.354, 9.874], [-5.548, 1.371, 7.0], [-9.513, -2.75, 7.0], [-7.927, 3.66, 7.0], [-3.962, 7.781, 7.0], [-7.134, -5.039, 7.0], [-3.169, -0.918, 7.0], [-2.971, 2.859, 7.0], [-6.936, -1.262, 7.0], [-5.35, 5.148, 7.0], [-9.315, 1.027, 7.0], [-4.557, -3.552, 7.0], [-0.592, 0.569, 7.0]]}, "structure_after_dft": {"cell_A": [[-3.172, 10.989, 0.0], [-7.931, -8.242, 0.0], [0.0, 0.0, 29.13]], "symbols": ["Mo", "S", "S", "Mo", "S", "S", "Mo", "S", "S", "Mo", "S", "S", "Mo", "S", "S", "Mo", "S", "S", "Mo", "S", "S", "Mo", "S", "S", "Mo", "S", "S", "Mo", "S", "S", "Mo", "S", "S", "Mo", "S", "S", "Mo", "S", "S", "Sn", "Sn", "Sn", "Sn", "Sn", "Sn", "Sn", "Sn", "Sn", "Sn", "Sn", "Sn", "Sn", "Sn", "Sn", "Sn", "Sn", "Sn", "Sn", "Sn", "Sn", "Sn", "Sn", "Sn", "Sn", "Sn", "Sn", "Sn", "Sn", "Sn", "Sn", "Sn", "Sn", "Sn", "Sn", "Sn", "Sn", "Sn", "Sn", "Sn", "Sn", "Sn", "Sn", "Sn", "Sn", "Sn", "Sn", "Sn"], "positions_A": [[-10.76, -5.386, 20.566], [-10.764, -3.554, 22.121], [-10.759, -3.558, 19.001], [-12.348, -2.642, 20.56], [-12.348, -0.807, 22.113], [-12.344, -0.81, 18.998], [-13.932, 0.109, 20.556], [-13.932, 1.939, 22.113], [-13.93, 1.942, 18.998], [-9.177, -2.638, 20.567], [-9.176, -0.804, 22.118], [-9.175, -0.81, 19.001], [-10.76, 0.108, 20.558], [-10.759, 1.94, 22.115], [-10.758, 1.942, 18.999], [-12.344, 2.857, 20.56], [-12.346, 4.686, 22.121], [-12.346, 4.691, 19.003], [-7.59, 0.112, 20.559], [-7.589, 1.943, 22.115], [-7.59, 1.942, 18.997], [-9.174, 2.859, 20.558], [-9.172, 4.689, 22.118], [-9.178, 4.692, 19.001], [-10.762, 5.607, 20.567], [-10.76, 7.439, 22.122], [-10.765, 7.436, 19.005], [-4.414, 0.11, 20.558], [-4.418, 1.939, 22.116], [-4.412, 1.942, 18.996], [-6.002, 2.855, 20.557], [-6.004, 4.687, 22.114], [-6.004, 4.686, 18.996], [-7.59, 5.605, 20.559], [-7.587, 7.438, 22.114], [-7.592, 7.437, 19.001], [-9.178, 8.355, 20.562], [-9.174, 10.186, 22.116], [-9.177, 10.185, 19.0], [-0.125, 0.166, 15.73], [-4.063, -4.018, 15.718], [-2.494, 2.424, 15.726], [-6.504, -1.701, 15.722], [-4.851, 4.69, 15.714], [-8.867, 0.613, 15.725], [-8.355, 4.075, 15.75], [-4.408, 8.265, 15.717], [-7.571, -4.606, 15.718], [-3.657, -0.46, 15.71], [-2.024, 5.956, 15.713], [-6.004, 1.808, 15.73], [-7.136, -5.038, 12.807], [-3.171, -0.917, 12.807], [-9.516, -2.748, 12.807], [-5.55, 1.373, 12.807], [-3.964, 7.783, 12.807], [-7.93, 3.662, 12.807], [-4.559, -3.55, 12.807], [-0.594, 0.571, 12.807], [-6.939, -1.26, 12.807], [-2.973, 2.86, 12.807], [-9.318, 1.029, 12.807], [-5.352, 5.15, 12.807], [-6.342, -1.833, 9.849], [-2.377, 2.288, 9.849], [-8.721, 0.456, 9.849], [-4.756, 4.577, 9.849], [-11.101, 2.746, 9.849], [-7.135, 6.866, 9.849], [-3.765, -0.346, 9.848], [-7.73, -4.467, 9.848], [-6.144, 1.944, 9.848], [-2.179, 6.065, 9.848], [-8.524, 4.233, 9.848], [-4.558, 8.354, 9.848], [-5.548, 1.371, 6.984], [-9.513, -2.75, 6.984], [-7.927, 3.66, 6.984], [-3.962, 7.781, 6.984], [-7.134, -5.039, 6.984], [-3.169, -0.918, 6.984], [-2.971, 2.859, 6.983], [-6.936, -1.262, 6.983], [-5.35, 5.148, 6.983], [-9.315, 1.027, 6.983], [-4.557, -3.552, 6.983], [-0.592, 0.569, 6.983]]}}, {"contact_thickness": "5 planes", "contact_strains": [0.0428, -0.0228], "area_A2": 113.3, "weight": 0.5, "values": {"electron_barrier_eV": 0.422, "hole_barrier_eV": 1.656, "work_function_of_slab_underside_eV": 4.252, "vacuum_level_change_on_adding_sheet_eV": 0.407, "rigid_work_of_separation_J_per_m2": 0.392, "spacing_between_outer_planes_A": 3.304}, "largest_force_eV_per_A": 0.024, "structure_from_learned_potential": {"cell_A": [[-3.172, 10.989, 0.0], [-7.931, -8.242, 0.0], [0.0, 0.0, 32.05]], "symbols": ["Mo", "S", "S", "Mo", "S", "S", "Mo", "S", "S", "Mo", "S", "S", "Mo", "S", "S", "Mo", "S", "S", "Mo", "S", "S", "Mo", "S", "S", "Mo", "S", "S", "Mo", "S", "S", "Mo", "S", "S", "Mo", "S", "S", "Mo", "S", "S", "Sn", "Sn", "Sn", "Sn", "Sn", "Sn", "Sn", "Sn", "Sn", "Sn", "Sn", "Sn", "Sn", "Sn", "Sn", "Sn", "Sn", "Sn", "Sn", "Sn", "Sn", "Sn", "Sn", "Sn", "Sn", "Sn", "Sn", "Sn", "Sn", "Sn", "Sn", "Sn", "Sn", "Sn", "Sn", "Sn", "Sn", "Sn", "Sn", "Sn", "Sn", "Sn", "Sn", "Sn", "Sn", "Sn", "Sn", "Sn", "Sn", "Sn", "Sn", "Sn", "Sn", "Sn", "Sn", "Sn", "Sn", "Sn", "Sn", "Sn"], "positions_A": [[-10.766, -5.383, 23.489], [-10.77, -3.551, 25.048], [-10.761, -3.554, 21.935], [-12.353, -2.639, 23.483], [-12.356, -0.804, 25.042], [-12.348, -0.807, 21.93], [-13.938, 0.112, 23.48], [-13.94, 1.943, 25.042], [-13.933, 1.948, 21.93], [-9.182, -2.635, 23.491], [-9.182, -0.802, 25.049], [-9.178, -0.804, 21.938], [-10.766, 0.11, 23.487], [-10.768, 1.943, 25.049], [-10.761, 1.944, 21.939], [-12.351, 2.86, 23.488], [-12.353, 4.691, 25.05], [-12.349, 4.691, 21.938], [-7.595, 0.114, 23.49], [-7.593, 1.946, 25.05], [-7.597, 1.946, 21.939], [-9.18, 2.86, 23.492], [-9.179, 4.694, 25.049], [-9.182, 4.692, 21.938], [-10.767, 5.608, 23.491], [-10.766, 7.441, 25.049], [-10.77, 7.44, 21.939], [-4.422, 0.114, 23.482], [-4.422, 1.943, 25.046], [-4.419, 1.948, 21.931], [-6.008, 2.86, 23.487], [-6.008, 4.692, 25.044], [-6.009, 4.688, 21.93], [-7.594, 5.607, 23.485], [-7.593, 7.441, 25.042], [-7.596, 7.44, 21.931], [-9.182, 8.357, 23.485], [-9.179, 10.188, 25.045], [-9.184, 10.193, 21.933], [-0.09, 0.108, 18.604], [-4.025, -4.054, 18.58], [-2.467, 2.37, 18.593], [-6.446, -1.754, 18.585], [-4.819, 4.649, 18.59], [-8.812, 0.555, 18.58], [-8.414, 4.131, 18.596], [-4.455, 8.284, 18.583], [-7.633, -4.563, 18.6], [-3.691, -0.432, 18.588], [-2.073, 5.986, 18.598], [-6.047, 1.853, 18.601], [-7.136, -5.038, 15.683], [-3.171, -0.917, 15.683], [-9.516, -2.748, 15.683], [-5.55, 1.373, 15.683], [-3.964, 7.783, 15.683], [-7.93, 3.662, 15.683], [-4.559, -3.55, 15.683], [-0.594, 0.571, 15.683], [-6.939, -1.26, 15.683], [-2.973, 2.86, 15.683], [-9.318, 1.029, 15.683], [-5.352, 5.15, 15.683], [-6.342, -1.833, 12.786], [-2.377, 2.288, 12.786], [-8.721, 0.456, 12.786], [-4.756, 4.577, 12.786], [-11.101, 2.746, 12.786], [-7.135, 6.866, 12.786], [-3.765, -0.346, 12.786], [-7.73, -4.467, 12.786], [-6.144, 1.944, 12.786], [-2.179, 6.065, 12.786], [-8.524, 4.233, 12.786], [-4.558, 8.354, 12.786], [-5.548, 1.371, 9.872], [-9.513, -2.75, 9.872], [-7.927, 3.66, 9.872], [-3.962, 7.781, 9.872], [-7.134, -5.039, 9.872], [-3.169, -0.918, 9.872], [-2.971, 2.859, 9.872], [-6.936, -1.262, 9.872], [-5.35, 5.148, 9.872], [-9.315, 1.027, 9.872], [-4.557, -3.552, 9.872], [-0.592, 0.569, 9.872], [-4.754, 4.575, 7.0], [-8.719, 0.454, 7.0], [-7.133, 6.865, 7.0], [-11.098, 2.744, 7.0], [-6.34, -1.835, 7.0], [-2.374, 2.286, 7.0], [-2.176, 6.063, 7.0], [-6.142, 1.942, 7.0], [-4.556, 8.352, 7.0], [-8.521, 4.231, 7.0], [-3.763, -0.348, 7.0], [-7.728, -4.468, 7.0]]}, "structure_after_dft": {"cell_A": [[-3.172, 10.989, 0.0], [-7.931, -8.242, 0.0], [0.0, 0.0, 32.05]], "symbols": ["Mo", "S", "S", "Mo", "S", "S", "Mo", "S", "S", "Mo", "S", "S", "Mo", "S", "S", "Mo", "S", "S", "Mo", "S", "S", "Mo", "S", "S", "Mo", "S", "S", "Mo", "S", "S", "Mo", "S", "S", "Mo", "S", "S", "Mo", "S", "S", "Sn", "Sn", "Sn", "Sn", "Sn", "Sn", "Sn", "Sn", "Sn", "Sn", "Sn", "Sn", "Sn", "Sn", "Sn", "Sn", "Sn", "Sn", "Sn", "Sn", "Sn", "Sn", "Sn", "Sn", "Sn", "Sn", "Sn", "Sn", "Sn", "Sn", "Sn", "Sn", "Sn", "Sn", "Sn", "Sn", "Sn", "Sn", "Sn", "Sn", "Sn", "Sn", "Sn", "Sn", "Sn", "Sn", "Sn", "Sn", "Sn", "Sn", "Sn", "Sn", "Sn", "Sn", "Sn", "Sn", "Sn", "Sn", "Sn", "Sn"], "positions_A": [[-10.763, -5.38, 23.498], [-10.767, -3.548, 25.052], [-10.763, -3.552, 21.932], [-12.35, -2.636, 23.492], [-12.351, -0.802, 25.046], [-12.349, -0.804, 21.93], [-13.935, 0.115, 23.489], [-13.935, 1.945, 25.047], [-13.934, 1.948, 21.93], [-9.18, -2.633, 23.498], [-9.179, -0.799, 25.049], [-9.178, -0.804, 21.931], [-10.763, 0.114, 23.49], [-10.762, 1.945, 25.046], [-10.762, 1.948, 21.929], [-12.347, 2.863, 23.492], [-12.349, 4.691, 25.052], [-12.349, 4.696, 21.933], [-7.592, 0.116, 23.491], [-7.592, 1.947, 25.047], [-7.591, 1.947, 21.928], [-9.176, 2.864, 23.49], [-9.176, 4.694, 25.049], [-9.18, 4.697, 21.932], [-10.765, 5.612, 23.498], [-10.764, 7.443, 25.053], [-10.768, 7.441, 21.935], [-4.417, 0.116, 23.492], [-4.42, 1.944, 25.05], [-4.416, 1.948, 21.93], [-6.005, 2.86, 23.491], [-6.007, 4.693, 25.047], [-6.007, 4.691, 21.929], [-7.592, 5.61, 23.492], [-7.59, 7.442, 25.046], [-7.594, 7.442, 21.933], [-9.179, 8.359, 23.494], [-9.177, 10.19, 25.048], [-9.179, 10.19, 21.932], [-0.125, 0.169, 18.638], [-4.05, -4.03, 18.618], [-2.501, 2.421, 18.629], [-6.496, -1.711, 18.626], [-4.84, 4.682, 18.614], [-8.858, 0.599, 18.63], [-8.368, 4.082, 18.651], [-4.417, 8.276, 18.623], [-7.589, -4.599, 18.625], [-3.675, -0.447, 18.614], [-2.031, 5.957, 18.621], [-6.019, 1.822, 18.63], [-7.136, -5.038, 15.702], [-3.171, -0.917, 15.702], [-9.516, -2.748, 15.702], [-5.55, 1.373, 15.702], [-3.964, 7.783, 15.702], [-7.93, 3.662, 15.702], [-4.559, -3.55, 15.701], [-0.594, 0.571, 15.701], [-6.939, -1.26, 15.701], [-2.973, 2.86, 15.701], [-9.318, 1.029, 15.701], [-5.352, 5.15, 15.701], [-6.342, -1.833, 12.777], [-2.377, 2.288, 12.777], [-8.721, 0.456, 12.777], [-4.756, 4.577, 12.777], [-11.101, 2.746, 12.777], [-7.135, 6.866, 12.777], [-3.765, -0.346, 12.777], [-7.73, -4.467, 12.777], [-6.144, 1.944, 12.777], [-2.179, 6.065, 12.777], [-8.524, 4.233, 12.777], [-4.558, 8.354, 12.777], [-5.548, 1.371, 9.858], [-9.513, -2.75, 9.858], [-7.927, 3.66, 9.858], [-3.962, 7.781, 9.858], [-7.134, -5.039, 9.858], [-3.169, -0.918, 9.858], [-2.971, 2.859, 9.857], [-6.936, -1.262, 9.857], [-5.35, 5.148, 9.857], [-9.315, 1.027, 9.857], [-4.557, -3.552, 9.857], [-0.592, 0.569, 9.857], [-4.754, 4.575, 6.981], [-8.719, 0.454, 6.981], [-7.133, 6.865, 6.981], [-11.098, 2.744, 6.981], [-6.34, -1.835, 6.981], [-2.374, 2.286, 6.981], [-2.176, 6.063, 6.981], [-6.142, 1.942, 6.981], [-4.556, 8.352, 6.981], [-8.521, 4.231, 6.981], [-3.763, -0.348, 6.981], [-7.728, -4.468, 6.981]]}}], "run_times": ["starting structure from the learned potential PET-MAD, 2 runs (87 to 99 atoms): 42 to 43 s each on 16 vCPUs (AMD EPYC).", "r²SCAN+rVV10 relaxation in our DFT code (87 atoms): 345 s on 16 vCPUs (AMD EPYC).", "r²SCAN+rVV10 single point in our DFT code, 2 runs (87 to 99 atoms): 164 to 263 s each on 60 vCPUs (AMD EPYC).", "r²SCAN+rVV10 single points on the whole and its two parts in our DFT code (87 atoms): 162 s on 16 vCPUs (AMD EPYC).", "r²SCAN+rVV10 relaxation in our DFT code (99 atoms): 171 s on 60 vCPUs (AMD EPYC).", "r²SCAN+rVV10 single points on the whole and its two parts in our DFT code (99 atoms): 108 s on 60 vCPUs (AMD EPYC)."]}